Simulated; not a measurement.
{"formula": "Sr2LaIn2Sb4", "space_group": "C2/m", "property": "Mössbauer parameters", "of": {"nucleus": "121Sb"}, "method": {"name": "r²SCAN+rVV10", "program": "dft", "known_error": "In our tests its isomer shifts missed 16 measured ones by 0.5 mm/s on average, and its quadrupole couplings missed 83 measured ones of various elements, three of them Sb's, by 10% in the median."}, "notes": ["The parameters are for atoms at rest. Velocities are for the γ ray of 37.13 keV. The coupling is eQVzz, for the ground level's tabulated quadrupole moment Q of −543 mb (Stone, IAEA, INDC(NDS)-0833, 2021). A site's number counts its element's sites in the structure's order.", "The isomer shift is against InSb, from the density at the nucleus by a straight line that is fitted to the measured shifts of 16 sites. In our tests that line put InSb itself at +0.47 mm/s, and not at zero. How well it ranks similar crystals hasn't been tested.", "Spin–orbit coupling is left out, which can move the gradients at and beside In and Sb. In our tests it moved some heavy elements' by next to nothing, and Bi's in Bi₂Se₃ by over half."], "structure": {"cell": {"a": 16.503, "b": 4.697, "c": 7.944, "beta": 107.66}, "sites": [["Sr", "4i", 0.1281, 0, 0.5656], ["La", "2a", 0, 0, 0], ["In", "4i", 0.3314, 0, 0.0002], ["Sb", "4i", 0.2134, 0, 0.2236], ["Sb", "4i", 0.5112, 0, 0.7185]], "relaxed_in": "r²SCAN+rVV10", "starting_structure": "a calculated one from the Alexandria database"}, "values": {"sites": {"Sb1": {"isomer_shift_mm_per_s": 0.19, "quadrupole_coupling_mm_per_s": 7.16, "Vzz_1e21_V_per_m2": -16.3, "asymmetry": 0.48, "Vzz_axis": "at 71° to its shortest bond (to In)"}, "Sb2": {"isomer_shift_mm_per_s": 0.03, "quadrupole_coupling_mm_per_s": -12.73, "Vzz_1e21_V_per_m2": 29.0, "asymmetry": 0.14, "Vzz_axis": "towards a neighbouring In"}}, "mean_isomer_shift_mm_per_s": 0.11}, "ground_state": {"method": "r²SCAN+rVV10", "program": "dft", "energy_above_hull_meV_per_atom": 106, "magnetic_order": "none"}, "notes_on_the_results": {"notes": ["By Löwdin's projections, Sb1's valence shell holds 1.52 s and 3.67 p electrons, of which the p orbital along the axis of Vzz holds 1.33 electrons, and the two across it 1.17 each on average; Sb2's valence shell holds 1.55 s and 3.73 p electrons, of which the p orbital along the axis of Vzz holds 1.04 electrons, and the two across it 1.34 each on average. These counts move charge from anions to cations, so they compare only between sites with like neighbours, and to about 0.03 electron. In our tests such counts followed large changes of a gradient, but not always those of about 10%. In a few test crystals an s electron was worth about −19 mm/s of shift, and a p electron +1."]}, "run_times": {"this_property": ["r²SCAN+rVV10 single point with electric field gradients, 2 runs (9 atoms): 18 s (640 k-points) and 77 s (1,440 k-points) on 16 vCPUs.", "r²SCAN+rVV10 single point (9 atoms, 324 k-points): 21 s on 16 vCPUs (AMD EPYC).", "Together these used 31 vCPU-minutes."]}}